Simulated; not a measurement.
{"series": "O K edges: oxygen vacancies in amorphous In–Ga–Zn oxide (In:Ga:Zn = 1:4:1)", "what_changes": "the site", "about": "These values are gathered from the members' own records, and the series may have further members that aren't given here. A pair of members is compared in the methods that have both. The methods disagree on it if two put it in opposite orders, each by more than any stated margin, and it's otherwise too close to tell if one is within that margin. Signs are counted likewise. A percentage is null where the mean size is within the margin. Agreement between methods doesn't show that they're right.", "quantities": [{"quantity": "the edge of the most changed O within 4 Å at charge +2, in eV", "methods_and_checks": ["Plane-wave PAW DFT in VASP 6.6.1, with the potentials In_d, Ga_d_GW, Zn, O and H, at 450 eV, in a periodic amorphous cell of about 72 metal atoms, made self-consistent at the one k-point (¼, ¼, ¼). Each run begins with a rough one in PBEsol, which in a charged cell gives a BRMIX warning, as it starts from neutral atoms. Every run is a single point at a structure that r²SCAN relaxed in our DFT code, in a cell that a learned potential had quenched. A defect's structure is a minimum from a search about one site. It needn't be the lowest there, nor its charge the stable one. The cell has one defect for about 100 O, and a uniform background cancels any charge. Its O are matched to the perfect film's by the least movement, which also names any vacant site, and a distance from the defect is from the nearest of that site and its H. The O K edge is the absorption of X-rays by one O's 1s electron, in the dipole approximation, as the mean of three polarisations. The cell is made self-consistent, without spin, with a whole 1s electron or half of one taken from that O and from the cell, in the meta-GGA r²SCAN or LAK. With that density held, the empty levels are found at four special k-points. A line's energy is its level, plus the cost in total energy of the whole hole in the same functional, plus one constant for each method, which puts crystalline ZnO's highest peak at 537.6 eV, the median of seven published spectra, which span 1.1 eV. Lines are Gaussians, 1 eV wide at half height, and there are no vibrations or excitations of a second electron. Everything is for 528 to 548 eV. The edge is where the cross-section first reaches 0.25 Mb, the mean energy is weighted by it, and a peak is a maximum that stands out by 3% of the highest. An initial-state shift is the depth of r²SCAN's 1s level with no hole, less the mean in the perfect cell. For that, the levels of the half of the atoms that lie furthest from the defect are aligned with the perfect cell's. The O is the hydroxyl's, or at a vacancy the one within 4 Å whose level the vacancy changes most, up or down. It's compared with the O at the same site of the perfect film. A film's spectrum would be the mean over all its O. The initial-state shifts aren't corrected for the charged defect's periodic images or background. In, Ga and Zn count as bonded to O within 2.65, 2.35 and 2.5 Å, and to H within 2.45, 2.2 and 2.25, and H to O within 1.3. At three sites in r²SCAN with a whole hole, a 3×3×3 mesh in place of the four k-points changed the cross-section by 1% on average, and moved the edge and peaks by at most 0.1 eV, though a faint peak can come or go. No larger cell was tried, and no second code has repeated a spectrum. Six measured peaks of crystalline β-Ga₂O₃, In₂O₃ and Mg(OH)₂ were compared with our nearest ones. On the scale that we had fixed beforehand, from the highest peaks of ZnO and MgO, r²SCAN's with a whole hole were 1.0 eV off on average, or 30% of the peaks' spacing, which misses our bar of 15%. That matched different peaks of MgO, so after seeing the spectra we set the scale here on ZnO alone. On it the miss is 0.5 eV (15%) with a whole hole in either functional, which is no fresh test. Half a hole does as well on the oxides, but gives no separate first peak in the hydroxide. The heights weren't checked, and we found no measured spectrum of a film like these or of a defect."], "members": [{"member": "cell 1, site 108, O 141 (InGaZn)", "r²SCAN, whole hole": 531.65, "r²SCAN, half a hole": 531.59, "LAK, whole hole": 531.57}, {"member": "cell 1, site 158, O 162 (Ga3)", "r²SCAN, whole hole": 531.79, "r²SCAN, half a hole": 531.8, "LAK, whole hole": 531.66}, {"member": "cell 1, site 78, O 143 (Ga3)", "note": "Its form leaves a lasting rearrangement of the film.", "r²SCAN, whole hole": 532.95, "r²SCAN, half a hole": 533.06, "LAK, whole hole": 532.87}, {"member": "cell 1, site 95, O 152 (Ga3)", "note": "Its form leaves a lasting rearrangement of the film.", "r²SCAN, whole hole": 532.77, "r²SCAN, half a hole": 532.79, "LAK, whole hole": 532.69}, {"r²SCAN, whole hole": 532.3, "r²SCAN, half a hole": 532.2, "LAK, whole hole": 532.25}, {"member": "cell 2, site 131, O 85 (InGa2)", "note": "Its form leaves a lasting rearrangement of the film.", "r²SCAN, whole hole": 531.82, "r²SCAN, half a hole": 531.63, "LAK, whole hole": 531.75}, {"member": "cell 2, site 164, O 135 (InGa3)", "r²SCAN, whole hole": 532.97, "r²SCAN, half a hole": 532.77, "LAK, whole hole": 532.88}, {"member": "cell 2, site 75, O 146 (In2Ga2)", "r²SCAN, whole hole": 531.74, "r²SCAN, half a hole": 531.58, "LAK, whole hole": 531.64}, {"member": "cell 3, site 129, O 117 (In2Ga2)", "note": "Its form leaves a lasting rearrangement of the film.", "r²SCAN, whole hole": 531.81, "r²SCAN, half a hole": 531.77, "LAK, whole hole": 531.66}, {"member": "cell 3, site 134, O 102 (InGaZn)", "note": "Its form leaves a lasting rearrangement of the film.", "r²SCAN, whole hole": 531.31, "r²SCAN, half a hole": 531.34, "LAK, whole hole": 531.45}, {"member": "cell 3, site 72, O 132 (In2GaZn)", "note": "Its form leaves a lasting rearrangement of the film.", "r²SCAN, whole hole": 531.99, "r²SCAN, half a hole": 531.83, "LAK, whole hole": 531.87}, {"member": "cell 4, site 108, O 97 (Ga3)", "note": "Its form leaves a lasting rearrangement of the film.", "r²SCAN, whole hole": 532.37, "r²SCAN, half a hole": 532.53, "LAK, whole hole": 532.24}, {"note": "Its form leaves a lasting rearrangement of the film."}, {"note": "Its form leaves a lasting rearrangement of the film.", "r²SCAN, whole hole": 532.33, "r²SCAN, half a hole": 532.66, "LAK, whole hole": 532.24}, {"member": "cell 4, site 159, O 119 (In3)", "note": "Its form leaves a lasting rearrangement of the film.", "r²SCAN, whole hole": 531.63, "r²SCAN, half a hole": 531.55, "LAK, whole hole": 531.56}, {"member": "cell 5, site 136, O 102 (GaZn2)", "r²SCAN, whole hole": 531.57, "r²SCAN, half a hole": 531.7, "LAK, whole hole": 531.47}, {"member": "cell 5, site 144, O 155 (InGa2)", "note": "Its form leaves a lasting rearrangement of the film. Its form lies over another that a wider search found at its site.", "r²SCAN, whole hole": 531.68, "r²SCAN, half a hole": 531.64, "LAK, whole hole": 531.49}, {"r²SCAN, whole hole": 531.34, "r²SCAN, half a hole": 531.61, "LAK, whole hole": 531.13}, {"member": "cell 5, site 85, O 113 (Ga3)", "r²SCAN, whole hole": 532.71, "r²SCAN, half a hole": 532.78, "LAK, whole hole": 532.64}, {"note": "Its form leaves a lasting rearrangement of the film. Its form lies over another that a wider search found at its site."}, {"member": "cell 6, site 131, O 143 (GaZn2)", "note": "Its form leaves a lasting rearrangement of the film.", "r²SCAN, whole hole": 532.07, "r²SCAN, half a hole": 532.27, "LAK, whole hole": 531.97}, {"member": "cell 6, site 136, O 86 (InGaZn)", "note": "Its form leaves a lasting rearrangement of the film.", "r²SCAN, whole hole": 531.94, "r²SCAN, half a hole": 531.92, "LAK, whole hole": 531.82}, {"member": "cell 6, site 145, O 117 (Ga3)", "note": "Its form leaves a lasting rearrangement of the film.", "r²SCAN, whole hole": 532.14, "r²SCAN, half a hole": 532.26, "LAK, whole hole": 532.07}, {"member": "cell 7, site 128, O 84 (InGa2)", "r²SCAN, whole hole": 532.4, "r²SCAN, half a hole": 532.48, "LAK, whole hole": 532.28}, {"member": "cell 7, site 161, O 138 (Ga3)", "note": "Its form leaves a lasting rearrangement of the film.", "r²SCAN, whole hole": 532.85, "r²SCAN, half a hole": 533.1, "LAK, whole hole": 532.8}, {"r²SCAN, whole hole": 532.17, "r²SCAN, half a hole": 532.16, "LAK, whole hole": 532.14}, {"member": "cell 7, site 89, O 108 (GaZn2)", "r²SCAN, whole hole": 532.15, "r²SCAN, half a hole": 532.17, "LAK, whole hole": 532.05}, {"member": "cell 8, site 169, O 127 (Ga3)", "note": "Its form leaves a lasting rearrangement of the film.", "r²SCAN, whole hole": 531.92, "r²SCAN, half a hole": 532.21, "LAK, whole hole": 531.87}, {"member": "cell 8, site 73, O 131 (Ga3)", "r²SCAN, whole hole": 533.05, "r²SCAN, half a hole": 533.13, "LAK, whole hole": 532.98}, {"member": "cell 8, site 82, O 87 (Ga3)", "note": "Its form lies over another that a wider search found at its site.", "r²SCAN, whole hole": 533.15, "r²SCAN, half a hole": 533.45, "LAK, whole hole": 533.08}, {"member": "cell 8, site 82, from a later search, O 166 (Ga3Zn)", "note": "Its form leaves a lasting rearrangement of the film.", "r²SCAN, whole hole": 533.32, "r²SCAN, half a hole": 533.34, "LAK, whole hole": 533.27}, {"member": "cell 8, site 91, O 157 (Ga3Zn)", "r²SCAN, whole hole": 532.78, "r²SCAN, half a hole": 532.83, "LAK, whole hole": 532.68}]}, {"quantity": "the mean energy of the most changed O within 4 Å at charge +2, in eV", "methods_and_checks": ["Plane-wave PAW DFT in VASP 6.6.1, with the potentials In_d, Ga_d_GW, Zn, O and H, at 450 eV, in a periodic amorphous cell of about 72 metal atoms, made self-consistent at the one k-point (¼, ¼, ¼). Each run begins with a rough one in PBEsol, which in a charged cell gives a BRMIX warning, as it starts from neutral atoms. Every run is a single point at a structure that r²SCAN relaxed in our DFT code, in a cell that a learned potential had quenched. A defect's structure is a minimum from a search about one site. It needn't be the lowest there, nor its charge the stable one. The cell has one defect for about 100 O, and a uniform background cancels any charge. Its O are matched to the perfect film's by the least movement, which also names any vacant site, and a distance from the defect is from the nearest of that site and its H. The O K edge is the absorption of X-rays by one O's 1s electron, in the dipole approximation, as the mean of three polarisations. The cell is made self-consistent, without spin, with a whole 1s electron or half of one taken from that O and from the cell, in the meta-GGA r²SCAN or LAK. With that density held, the empty levels are found at four special k-points. A line's energy is its level, plus the cost in total energy of the whole hole in the same functional, plus one constant for each method, which puts crystalline ZnO's highest peak at 537.6 eV, the median of seven published spectra, which span 1.1 eV. Lines are Gaussians, 1 eV wide at half height, and there are no vibrations or excitations of a second electron. Everything is for 528 to 548 eV. The edge is where the cross-section first reaches 0.25 Mb, the mean energy is weighted by it, and a peak is a maximum that stands out by 3% of the highest. An initial-state shift is the depth of r²SCAN's 1s level with no hole, less the mean in the perfect cell. For that, the levels of the half of the atoms that lie furthest from the defect are aligned with the perfect cell's. The O is the hydroxyl's, or at a vacancy the one within 4 Å whose level the vacancy changes most, up or down. It's compared with the O at the same site of the perfect film. A film's spectrum would be the mean over all its O. The initial-state shifts aren't corrected for the charged defect's periodic images or background. In, Ga and Zn count as bonded to O within 2.65, 2.35 and 2.5 Å, and to H within 2.45, 2.2 and 2.25, and H to O within 1.3. At three sites in r²SCAN with a whole hole, a 3×3×3 mesh in place of the four k-points changed the cross-section by 1% on average, and moved the edge and peaks by at most 0.1 eV, though a faint peak can come or go. No larger cell was tried, and no second code has repeated a spectrum. Six measured peaks of crystalline β-Ga₂O₃, In₂O₃ and Mg(OH)₂ were compared with our nearest ones. On the scale that we had fixed beforehand, from the highest peaks of ZnO and MgO, r²SCAN's with a whole hole were 1.0 eV off on average, or 30% of the peaks' spacing, which misses our bar of 15%. That matched different peaks of MgO, so after seeing the spectra we set the scale here on ZnO alone. On it the miss is 0.5 eV (15%) with a whole hole in either functional, which is no fresh test. Half a hole does as well on the oxides, but gives no separate first peak in the hydroxide. The heights weren't checked, and we found no measured spectrum of a film like these or of a defect."], "members": [{"member": "cell 1, site 108, O 141 (InGaZn)", "r²SCAN, whole hole": 538.97, "r²SCAN, half a hole": 539.28, "LAK, whole hole": 538.91}, {"member": "cell 1, site 158, O 162 (Ga3)", "r²SCAN, whole hole": 538.59, "r²SCAN, half a hole": 538.99, "LAK, whole hole": 538.58}, {"member": "cell 1, site 78, O 143 (Ga3)", "note": "Its form leaves a lasting rearrangement of the film.", "r²SCAN, whole hole": 538.84, "r²SCAN, half a hole": 539.34}, {"member": "cell 1, site 95, O 152 (Ga3)", "note": "Its form leaves a lasting rearrangement of the film.", "r²SCAN, whole hole": 539.05, "r²SCAN, half a hole": 539.45, "LAK, whole hole": 538.99}, {"r²SCAN, whole hole": 538.79, "r²SCAN, half a hole": 539.15}, {"member": "cell 2, site 131, O 85 (InGa2)", "note": "Its form leaves a lasting rearrangement of the film.", "r²SCAN, half a hole": 538.8, "LAK, whole hole": 538.51}, {"member": "cell 2, site 164, O 135 (InGa3)", "r²SCAN, whole hole": 538.29, "r²SCAN, half a hole": 538.74, "LAK, whole hole": 538.28}, {"member": "cell 2, site 75, O 146 (In2Ga2)", "r²SCAN, whole hole": 538.67, "r²SCAN, half a hole": 538.93}, {"member": "cell 3, site 129, O 117 (In2Ga2)", "note": "Its form leaves a lasting rearrangement of the film.", "r²SCAN, whole hole": 538.57, "r²SCAN, half a hole": 538.77, "LAK, whole hole": 538.57}, {"member": "cell 3, site 134, O 102 (InGaZn)", "note": "Its form leaves a lasting rearrangement of the film.", "r²SCAN, whole hole": 538.4}, {"member": "cell 3, site 72, O 132 (In2GaZn)", "note": "Its form leaves a lasting rearrangement of the film.", "r²SCAN, whole hole": 538.42, "LAK, whole hole": 538.38}, {"member": "cell 4, site 108, O 97 (Ga3)", "note": "Its form leaves a lasting rearrangement of the film.", "r²SCAN, whole hole": 538.59, "r²SCAN, half a hole": 538.98}, {"note": "Its form leaves a lasting rearrangement of the film."}, {"note": "Its form leaves a lasting rearrangement of the film.", "r²SCAN, whole hole": 538.72, "r²SCAN, half a hole": 539.09, "LAK, whole hole": 538.64}, {"member": "cell 4, site 159, O 119 (In3)", "note": "Its form leaves a lasting rearrangement of the film.", "r²SCAN, whole hole": 538.03, "r²SCAN, half a hole": 538.14, "LAK, whole hole": 537.99}, {"member": "cell 5, site 136, O 102 (GaZn2)", "r²SCAN, whole hole": 538.57, "r²SCAN, half a hole": 538.84, "LAK, whole hole": 538.48}, {"member": "cell 5, site 144, O 155 (InGa2)", "note": "Its form leaves a lasting rearrangement of the film. Its form lies over another that a wider search found at its site.", "r²SCAN, whole hole": 538.75, "r²SCAN, half a hole": 539.0, "LAK, whole hole": 538.73}, {"r²SCAN, whole hole": 538.71, "r²SCAN, half a hole": 539.01}, {"member": "cell 5, site 85, O 113 (Ga3)", "r²SCAN, half a hole": 539.01}, {"note": "Its form leaves a lasting rearrangement of the film. Its form lies over another that a wider search found at its site."}, {"member": "cell 6, site 131, O 143 (GaZn2)", "note": "Its form leaves a lasting rearrangement of the film.", "r²SCAN, whole hole": 538.62, "r²SCAN, half a hole": 539.04}, {"member": "cell 6, site 136, O 86 (InGaZn)", "note": "Its form leaves a lasting rearrangement of the film.", "r²SCAN, whole hole": 538.06, "r²SCAN, half a hole": 538.34, "LAK, whole hole": 537.96}, {"member": "cell 6, site 145, O 117 (Ga3)", "note": "Its form leaves a lasting rearrangement of the film.", "r²SCAN, whole hole": 538.45, "LAK, whole hole": 538.4}, {"member": "cell 7, site 128, O 84 (InGa2)", "r²SCAN, whole hole": 538.33, "r²SCAN, half a hole": 538.77, "LAK, whole hole": 538.25}, {"member": "cell 7, site 161, O 138 (Ga3)", "note": "Its form leaves a lasting rearrangement of the film.", "r²SCAN, whole hole": 538.94, "r²SCAN, half a hole": 539.44, "LAK, whole hole": 538.89}, {"r²SCAN, whole hole": 539.19, "r²SCAN, half a hole": 539.52, "LAK, whole hole": 539.18}, {"member": "cell 7, site 89, O 108 (GaZn2)", "r²SCAN, whole hole": 538.86, "r²SCAN, half a hole": 539.15, "LAK, whole hole": 538.81}, {"member": "cell 8, site 169, O 127 (Ga3)", "note": "Its form leaves a lasting rearrangement of the film.", "r²SCAN, whole hole": 538.75, "r²SCAN, half a hole": 539.01}, {"member": "cell 8, site 73, O 131 (Ga3)", "r²SCAN, whole hole": 539.07, "r²SCAN, half a hole": 539.57, "LAK, whole hole": 539.03}, {"member": "cell 8, site 82, O 87 (Ga3)", "note": "Its form lies over another that a wider search found at its site.", "r²SCAN, whole hole": 539.0, "r²SCAN, half a hole": 539.48, "LAK, whole hole": 538.94}, {"member": "cell 8, site 82, from a later search, O 166 (Ga3Zn)", "note": "Its form leaves a lasting rearrangement of the film.", "r²SCAN, whole hole": 538.43, "r²SCAN, half a hole": 538.86, "LAK, whole hole": 538.41}, {"member": "cell 8, site 91, O 157 (Ga3Zn)", "r²SCAN, whole hole": 539.22, "r²SCAN, half a hole": 539.62}]}, {"quantity": "the change from the perfect film in the edge of the most changed O within 4 Å at charge +2, in eV", "methods_and_checks": ["Plane-wave PAW DFT in VASP 6.6.1, with the potentials In_d, Ga_d_GW, Zn, O and H, at 450 eV, in a periodic amorphous cell of about 72 metal atoms, made self-consistent at the one k-point (¼, ¼, ¼). Each run begins with a rough one in PBEsol, which in a charged cell gives a BRMIX warning, as it starts from neutral atoms. Every run is a single point at a structure that r²SCAN relaxed in our DFT code, in a cell that a learned potential had quenched. A defect's structure is a minimum from a search about one site. It needn't be the lowest there, nor its charge the stable one. The cell has one defect for about 100 O, and a uniform background cancels any charge. Its O are matched to the perfect film's by the least movement, which also names any vacant site, and a distance from the defect is from the nearest of that site and its H. The O K edge is the absorption of X-rays by one O's 1s electron, in the dipole approximation, as the mean of three polarisations. The cell is made self-consistent, without spin, with a whole 1s electron or half of one taken from that O and from the cell, in the meta-GGA r²SCAN or LAK. With that density held, the empty levels are found at four special k-points. A line's energy is its level, plus the cost in total energy of the whole hole in the same functional, plus one constant for each method, which puts crystalline ZnO's highest peak at 537.6 eV, the median of seven published spectra, which span 1.1 eV. Lines are Gaussians, 1 eV wide at half height, and there are no vibrations or excitations of a second electron. Everything is for 528 to 548 eV. The edge is where the cross-section first reaches 0.25 Mb, the mean energy is weighted by it, and a peak is a maximum that stands out by 3% of the highest. An initial-state shift is the depth of r²SCAN's 1s level with no hole, less the mean in the perfect cell. For that, the levels of the half of the atoms that lie furthest from the defect are aligned with the perfect cell's. The O is the hydroxyl's, or at a vacancy the one within 4 Å whose level the vacancy changes most, up or down. It's compared with the O at the same site of the perfect film. A film's spectrum would be the mean over all its O. The initial-state shifts aren't corrected for the charged defect's periodic images or background. In, Ga and Zn count as bonded to O within 2.65, 2.35 and 2.5 Å, and to H within 2.45, 2.2 and 2.25, and H to O within 1.3. At three sites in r²SCAN with a whole hole, a 3×3×3 mesh in place of the four k-points changed the cross-section by 1% on average, and moved the edge and peaks by at most 0.1 eV, though a faint peak can come or go. No larger cell was tried, and no second code has repeated a spectrum. Six measured peaks of crystalline β-Ga₂O₃, In₂O₃ and Mg(OH)₂ were compared with our nearest ones. On the scale that we had fixed beforehand, from the highest peaks of ZnO and MgO, r²SCAN's with a whole hole were 1.0 eV off on average, or 30% of the peaks' spacing, which misses our bar of 15%. That matched different peaks of MgO, so after seeing the spectra we set the scale here on ZnO alone. On it the miss is 0.5 eV (15%) with a whole hole in either functional, which is no fresh test. Half a hole does as well on the oxides, but gives no separate first peak in the hydroxide. The heights weren't checked, and we found no measured spectrum of a film like these or of a defect."], "members": [{"member": "cell 1, site 108, O 141 (InGaZn)", "r²SCAN, whole hole": -0.92, "r²SCAN, half a hole": -0.86, "LAK, whole hole": -0.9}, {"member": "cell 1, site 158, O 162 (Ga3)", "r²SCAN, whole hole": -0.69, "r²SCAN, half a hole": -0.77, "LAK, whole hole": -0.77}, {"member": "cell 1, site 78, O 143 (Ga3)", "note": "Its form leaves a lasting rearrangement of the film.", "r²SCAN, whole hole": 0.16, "r²SCAN, half a hole": 0.15, "LAK, whole hole": 0.1}, {"member": "cell 1, site 95, O 152 (Ga3)", "note": "Its form leaves a lasting rearrangement of the film.", "r²SCAN, whole hole": 0.1, "r²SCAN, half a hole": -0.1, "LAK, whole hole": 0.05}, {"r²SCAN, whole hole": -0.58, "r²SCAN, half a hole": -0.79}, {"member": "cell 2, site 131, O 85 (InGa2)", "note": "Its form leaves a lasting rearrangement of the film.", "r²SCAN, whole hole": 0.57, "r²SCAN, half a hole": 0.3, "LAK, whole hole": 0.51}, {"member": "cell 2, site 164, O 135 (InGa3)", "r²SCAN, half a hole": -0.67, "LAK, whole hole": -0.41}, {"member": "cell 2, site 75, O 146 (In2Ga2)", "r²SCAN, half a hole": -0.7, "LAK, whole hole": -0.68}, {"r²SCAN, whole hole": -0.4, "r²SCAN, half a hole": -0.5}, {"member": "cell 3, site 129, O 117 (In2Ga2)", "note": "Its form leaves a lasting rearrangement of the film.", "r²SCAN, half a hole": -0.35}, {"member": "cell 3, site 134, O 102 (InGaZn)", "note": "Its form leaves a lasting rearrangement of the film.", "r²SCAN, half a hole": -0.03, "LAK, whole hole": -0.05}, {"member": "cell 3, site 72, O 132 (In2GaZn)", "note": "Its form leaves a lasting rearrangement of the film.", "r²SCAN, whole hole": 0.33}, {"member": "cell 4, site 108, O 97 (Ga3)", "note": "Its form leaves a lasting rearrangement of the film.", "r²SCAN, half a hole": 0.25, "LAK, whole hole": 0.22}, {"note": "Its form leaves a lasting rearrangement of the film."}, {"note": "Its form leaves a lasting rearrangement of the film.", "r²SCAN, half a hole": -0.09, "LAK, whole hole": -0.33}, {"member": "cell 4, site 159, O 119 (In3)", "note": "Its form leaves a lasting rearrangement of the film.", "r²SCAN, whole hole": -0.69, "r²SCAN, half a hole": -0.67, "LAK, whole hole": -0.69}, {"LAK, whole hole": 0.06}, {"member": "cell 5, site 136, O 102 (GaZn2)", "r²SCAN, half a hole": -0.2}, {"member": "cell 5, site 144, O 155 (InGa2)", "note": "Its form leaves a lasting rearrangement of the film. Its form lies over another that a wider search found at its site.", "r²SCAN, half a hole": -0.25, "LAK, whole hole": -0.47}, {"r²SCAN, whole hole": -1.35, "r²SCAN, half a hole": -1.1, "LAK, whole hole": -1.46}, {"member": "cell 5, site 85, O 113 (Ga3)", "r²SCAN, whole hole": 0.4}, {"note": "Its form leaves a lasting rearrangement of the film. Its form lies over another that a wider search found at its site.", "r²SCAN, whole hole": -0.3}, {"member": "cell 6, site 131, O 143 (GaZn2)", "note": "Its form leaves a lasting rearrangement of the film.", "r²SCAN, whole hole": -0.19, "r²SCAN, half a hole": -0.23}, {"member": "cell 6, site 136, O 86 (InGaZn)", "note": "Its form leaves a lasting rearrangement of the film.", "r²SCAN, whole hole": 0.31, "r²SCAN, half a hole": 0.31}, {"member": "cell 6, site 145, O 117 (Ga3)", "note": "Its form leaves a lasting rearrangement of the film.", "r²SCAN, whole hole": 0.23}, {"member": "cell 7, site 128, O 84 (InGa2)", "r²SCAN, half a hole": 0.49}, {"member": "cell 7, site 161, O 138 (Ga3)", "note": "Its form leaves a lasting rearrangement of the film.", "r²SCAN, half a hole": 0.2, "LAK, whole hole": 0.15}, {"r²SCAN, whole hole": -0.7, "r²SCAN, half a hole": -0.67, "LAK, whole hole": -0.71}, {"member": "cell 7, site 89, O 108 (GaZn2)", "r²SCAN, whole hole": -0.03, "r²SCAN, half a hole": -0.12, "LAK, whole hole": -0.05}, {"member": "cell 8, site 169, O 127 (Ga3)", "note": "Its form leaves a lasting rearrangement of the film.", "r²SCAN, half a hole": -0.25, "LAK, whole hole": -0.36}, {"member": "cell 8, site 73, O 131 (Ga3)", "r²SCAN, whole hole": 0.36, "r²SCAN, half a hole": 0.38, "LAK, whole hole": 0.39}, {"member": "cell 8, site 82, O 87 (Ga3)", "note": "Its form lies over another that a wider search found at its site.", "r²SCAN, whole hole": 0.41, "r²SCAN, half a hole": 0.4, "LAK, whole hole": 0.33}, {"member": "cell 8, site 82, from a later search, O 166 (Ga3Zn)", "note": "Its form leaves a lasting rearrangement of the film.", "r²SCAN, whole hole": 0.17, "r²SCAN, half a hole": -0.03}, {"member": "cell 8, site 91, O 157 (Ga3Zn)", "r²SCAN, whole hole": 0.23}]}, {"quantity": "the change from the perfect film in the mean energy of the most changed O within 4 Å at charge +2, in eV", "methods_and_checks": ["Plane-wave PAW DFT in VASP 6.6.1, with the potentials In_d, Ga_d_GW, Zn, O and H, at 450 eV, in a periodic amorphous cell of about 72 metal atoms, made self-consistent at the one k-point (¼, ¼, ¼). Each run begins with a rough one in PBEsol, which in a charged cell gives a BRMIX warning, as it starts from neutral atoms. Every run is a single point at a structure that r²SCAN relaxed in our DFT code, in a cell that a learned potential had quenched. A defect's structure is a minimum from a search about one site. It needn't be the lowest there, nor its charge the stable one. The cell has one defect for about 100 O, and a uniform background cancels any charge. Its O are matched to the perfect film's by the least movement, which also names any vacant site, and a distance from the defect is from the nearest of that site and its H. The O K edge is the absorption of X-rays by one O's 1s electron, in the dipole approximation, as the mean of three polarisations. The cell is made self-consistent, without spin, with a whole 1s electron or half of one taken from that O and from the cell, in the meta-GGA r²SCAN or LAK. With that density held, the empty levels are found at four special k-points. A line's energy is its level, plus the cost in total energy of the whole hole in the same functional, plus one constant for each method, which puts crystalline ZnO's highest peak at 537.6 eV, the median of seven published spectra, which span 1.1 eV. Lines are Gaussians, 1 eV wide at half height, and there are no vibrations or excitations of a second electron. Everything is for 528 to 548 eV. The edge is where the cross-section first reaches 0.25 Mb, the mean energy is weighted by it, and a peak is a maximum that stands out by 3% of the highest. An initial-state shift is the depth of r²SCAN's 1s level with no hole, less the mean in the perfect cell. For that, the levels of the half of the atoms that lie furthest from the defect are aligned with the perfect cell's. The O is the hydroxyl's, or at a vacancy the one within 4 Å whose level the vacancy changes most, up or down. It's compared with the O at the same site of the perfect film. A film's spectrum would be the mean over all its O. The initial-state shifts aren't corrected for the charged defect's periodic images or background. In, Ga and Zn count as bonded to O within 2.65, 2.35 and 2.5 Å, and to H within 2.45, 2.2 and 2.25, and H to O within 1.3. At three sites in r²SCAN with a whole hole, a 3×3×3 mesh in place of the four k-points changed the cross-section by 1% on average, and moved the edge and peaks by at most 0.1 eV, though a faint peak can come or go. No larger cell was tried, and no second code has repeated a spectrum. Six measured peaks of crystalline β-Ga₂O₃, In₂O₃ and Mg(OH)₂ were compared with our nearest ones. On the scale that we had fixed beforehand, from the highest peaks of ZnO and MgO, r²SCAN's with a whole hole were 1.0 eV off on average, or 30% of the peaks' spacing, which misses our bar of 15%. That matched different peaks of MgO, so after seeing the spectra we set the scale here on ZnO alone. On it the miss is 0.5 eV (15%) with a whole hole in either functional, which is no fresh test. Half a hole does as well on the oxides, but gives no separate first peak in the hydroxide. The heights weren't checked, and we found no measured spectrum of a film like these or of a defect."], "members": [{"member": "cell 1, site 108, O 141 (InGaZn)", "r²SCAN, whole hole": 0.08, "r²SCAN, half a hole": 0.09, "LAK, whole hole": 0.05}, {"member": "cell 1, site 158, O 162 (Ga3)", "r²SCAN, half a hole": -0.35, "LAK, whole hole": -0.25}, {"member": "cell 1, site 78, O 143 (Ga3)", "note": "Its form leaves a lasting rearrangement of the film.", "r²SCAN, whole hole": -0.09, "LAK, whole hole": -0.1}, {"member": "cell 1, site 95, O 152 (Ga3)", "note": "Its form leaves a lasting rearrangement of the film.", "r²SCAN, whole hole": 0.05, "r²SCAN, half a hole": -0.03, "LAK, whole hole": 0.0}, {"r²SCAN, half a hole": -0.3, "LAK, whole hole": -0.3}, {"member": "cell 2, site 131, O 85 (InGa2)", "note": "Its form leaves a lasting rearrangement of the film.", "r²SCAN, whole hole": 0.23, "r²SCAN, half a hole": 0.25}, {"member": "cell 2, site 164, O 135 (InGa3)", "r²SCAN, whole hole": -0.31}, {"member": "cell 2, site 75, O 146 (In2Ga2)", "r²SCAN, whole hole": -0.07, "r²SCAN, half a hole": -0.19, "LAK, whole hole": -0.09}, {"member": "cell 3, site 129, O 117 (In2Ga2)", "note": "Its form leaves a lasting rearrangement of the film.", "r²SCAN, whole hole": -0.05, "LAK, whole hole": -0.09}, {"member": "cell 3, site 134, O 102 (InGaZn)", "note": "Its form leaves a lasting rearrangement of the film.", "r²SCAN, whole hole": -0.38, "r²SCAN, half a hole": -0.35, "LAK, whole hole": -0.42}, {"member": "cell 3, site 72, O 132 (In2GaZn)", "note": "Its form leaves a lasting rearrangement of the film.", "r²SCAN, whole hole": -0.04, "r²SCAN, half a hole": -0.04, "LAK, whole hole": -0.07}, {"member": "cell 4, site 108, O 97 (Ga3)", "note": "Its form leaves a lasting rearrangement of the film.", "r²SCAN, whole hole": 0.11, "r²SCAN, half a hole": 0.16}, {"note": "Its form leaves a lasting rearrangement of the film.", "r²SCAN, half a hole": -0.3, "LAK, whole hole": -0.2}, {"note": "Its form leaves a lasting rearrangement of the film.", "r²SCAN, whole hole": 0.11, "r²SCAN, half a hole": -0.03, "LAK, whole hole": 0.07}, {"member": "cell 4, site 159, O 119 (In3)", "note": "Its form leaves a lasting rearrangement of the film.", "r²SCAN, whole hole": -0.31}, {"r²SCAN, half a hole": -0.2}, {"member": "cell 5, site 136, O 102 (GaZn2)", "r²SCAN, half a hole": 0.16, "LAK, whole hole": 0.08}, {"member": "cell 5, site 144, O 155 (InGa2)", "note": "Its form leaves a lasting rearrangement of the film. Its form lies over another that a wider search found at its site.", "r²SCAN, whole hole": 0.22, "LAK, whole hole": 0.2}, {"r²SCAN, whole hole": -0.15, "r²SCAN, half a hole": -0.22, "LAK, whole hole": -0.15}, {"member": "cell 5, site 85, O 113 (Ga3)", "r²SCAN, half a hole": -0.2}, {"note": "Its form leaves a lasting rearrangement of the film. Its form lies over another that a wider search found at its site."}, {"member": "cell 6, site 131, O 143 (GaZn2)", "note": "Its form leaves a lasting rearrangement of the film.", "r²SCAN, whole hole": 0.25, "r²SCAN, half a hole": 0.23, "LAK, whole hole": 0.22}, {"member": "cell 6, site 136, O 86 (InGaZn)", "note": "Its form leaves a lasting rearrangement of the film.", "r²SCAN, whole hole": -0.67, "r²SCAN, half a hole": -0.65, "LAK, whole hole": -0.71}, {"member": "cell 6, site 145, O 117 (Ga3)", "note": "Its form leaves a lasting rearrangement of the film.", "r²SCAN, half a hole": -0.17}, {"member": "cell 7, site 128, O 84 (InGa2)", "r²SCAN, half a hole": -0.19, "LAK, whole hole": -0.3}, {"member": "cell 7, site 161, O 138 (Ga3)", "note": "Its form leaves a lasting rearrangement of the film.", "r²SCAN, half a hole": -0.08, "LAK, whole hole": -0.25}, {"r²SCAN, whole hole": 0.98, "r²SCAN, half a hole": 0.93, "LAK, whole hole": 0.99}, {"member": "cell 7, site 89, O 108 (GaZn2)", "r²SCAN, whole hole": -0.05, "r²SCAN, half a hole": -0.18, "LAK, whole hole": -0.06}, {"member": "cell 8, site 169, O 127 (Ga3)", "note": "Its form leaves a lasting rearrangement of the film.", "r²SCAN, half a hole": -0.07, "LAK, whole hole": -0.12}, {"member": "cell 8, site 73, O 131 (Ga3)", "LAK, whole hole": -0.3}, {"member": "cell 8, site 82, O 87 (Ga3)", "note": "Its form lies over another that a wider search found at its site.", "r²SCAN, whole hole": 0.15, "LAK, whole hole": 0.09}, {"member": "cell 8, site 82, from a later search, O 166 (Ga3Zn)", "note": "Its form leaves a lasting rearrangement of the film."}, {"member": "cell 8, site 91, O 157 (Ga3Zn)", "r²SCAN, whole hole": 0.16, "r²SCAN, half a hole": 0.23, "LAK, whole hole": 0.16}]}, {"quantity": "the edge of the most changed O within 4 Å at charge 0, in eV", "methods_and_checks": ["Plane-wave PAW DFT in VASP 6.6.1, with the potentials In_d, Ga_d_GW, Zn, O and H, at 450 eV, in a periodic amorphous cell of about 72 metal atoms, made self-consistent at the one k-point (¼, ¼, ¼). Each run begins with a rough one in PBEsol, which in a charged cell gives a BRMIX warning, as it starts from neutral atoms. Every run is a single point at a structure that r²SCAN relaxed in our DFT code, in a cell that a learned potential had quenched. A defect's structure is a minimum from a search about one site. It needn't be the lowest there, nor its charge the stable one. The cell has one defect for about 100 O, and a uniform background cancels any charge. Its O are matched to the perfect film's by the least movement, which also names any vacant site, and a distance from the defect is from the nearest of that site and its H. The O K edge is the absorption of X-rays by one O's 1s electron, in the dipole approximation, as the mean of three polarisations. The cell is made self-consistent, without spin, with a whole 1s electron or half of one taken from that O and from the cell, in the meta-GGA r²SCAN or LAK. With that density held, the empty levels are found at four special k-points. A line's energy is its level, plus the cost in total energy of the whole hole in the same functional, plus one constant for each method, which puts crystalline ZnO's highest peak at 537.6 eV, the median of seven published spectra, which span 1.1 eV. Lines are Gaussians, 1 eV wide at half height, and there are no vibrations or excitations of a second electron. Everything is for 528 to 548 eV. The edge is where the cross-section first reaches 0.25 Mb, the mean energy is weighted by it, and a peak is a maximum that stands out by 3% of the highest. An initial-state shift is the depth of r²SCAN's 1s level with no hole, less the mean in the perfect cell. For that, the levels of the half of the atoms that lie furthest from the defect are aligned with the perfect cell's. The O is the hydroxyl's, or at a vacancy the one within 4 Å whose level the vacancy changes most, up or down. It's compared with the O at the same site of the perfect film. A film's spectrum would be the mean over all its O. In, Ga and Zn count as bonded to O within 2.65, 2.35 and 2.5 Å, and to H within 2.45, 2.2 and 2.25, and H to O within 1.3. At three sites in r²SCAN with a whole hole, a 3×3×3 mesh in place of the four k-points changed the cross-section by 1% on average, and moved the edge and peaks by at most 0.1 eV, though a faint peak can come or go. No larger cell was tried, and no second code has repeated a spectrum. Six measured peaks of crystalline β-Ga₂O₃, In₂O₃ and Mg(OH)₂ were compared with our nearest ones. On the scale that we had fixed beforehand, from the highest peaks of ZnO and MgO, r²SCAN's with a whole hole were 1.0 eV off on average, or 30% of the peaks' spacing, which misses our bar of 15%. That matched different peaks of MgO, so after seeing the spectra we set the scale here on ZnO alone. On it the miss is 0.5 eV (15%) with a whole hole in either functional, which is no fresh test. Half a hole does as well on the oxides, but gives no separate first peak in the hydroxide. The heights weren't checked, and we found no measured spectrum of a film like these or of a defect."], "members": [{"member": "cell 1, site 108, O 171 (Ga2)", "r²SCAN, whole hole": 531.32, "r²SCAN, half a hole": 531.16, "LAK, whole hole": 531.3}, {"member": "cell 1, site 158, O 141 (Ga3)", "r²SCAN, whole hole": 532.95, "r²SCAN, half a hole": 532.97, "LAK, whole hole": 532.92}, {"member": "cell 1, site 78, O 130 (In2GaZn)", "note": "Its form leaves a lasting rearrangement of the film.", "r²SCAN, whole hole": 531.88, "r²SCAN, half a hole": 531.84, "LAK, whole hole": 531.79}, {"member": "cell 1, site 95, O 111 (InGaZn)", "r²SCAN, whole hole": 531.75, "r²SCAN, half a hole": 531.52, "LAK, whole hole": 531.75}, {"r²SCAN, whole hole": 531.82, "r²SCAN, half a hole": 531.63, "LAK, whole hole": 531.79}, {"member": "cell 2, site 131, O 171 (InGa2Zn)", "r²SCAN, whole hole": 532.37, "r²SCAN, half a hole": 532.37, "LAK, whole hole": 532.36}, {"member": "cell 2, site 164, O 79 (InGa2)", "r²SCAN, whole hole": 532.06, "r²SCAN, half a hole": 532.05, "LAK, whole hole": 532.01}, {"member": "cell 2, site 75, O 148 (Ga3)", "r²SCAN, whole hole": 532.27, "r²SCAN, half a hole": 532.29, "LAK, whole hole": 532.18}, {"r²SCAN, whole hole": 533.22, "r²SCAN, half a hole": 533.36, "LAK, whole hole": 533.19}, {"member": "cell 3, site 129, O 156 (InGa2)", "r²SCAN, whole hole": 531.7, "r²SCAN, half a hole": 531.8, "LAK, whole hole": 531.5}, {"member": "cell 3, site 134, O 77 (Ga3)", "note": "Its form is shallow in r²SCAN, and may ionise in a larger cell. Its form leaves a lasting rearrangement of the film.", "r²SCAN, whole hole": 532.29, "r²SCAN, half a hole": 532.53, "LAK, whole hole": 532.27}, {"member": "cell 3, site 72, O 154 (InGa2)", "r²SCAN, whole hole": 532.39, "r²SCAN, half a hole": 532.27, "LAK, whole hole": 532.33}, {"member": "cell 4, site 108, O 80 (Ga3)", "r²SCAN, whole hole": 532.86, "r²SCAN, half a hole": 532.92, "LAK, whole hole": 532.78}, {"r²SCAN, whole hole": 531.77, "r²SCAN, half a hole": 531.98, "LAK, whole hole": 531.69}, {"r²SCAN, whole hole": 532.1, "r²SCAN, half a hole": 531.92, "LAK, whole hole": 532.06}, {"member": "cell 4, site 159, O 136 (InGa2)", "r²SCAN, whole hole": 532.05, "LAK, whole hole": 532.02}, {"r²SCAN, whole hole": 531.82, "r²SCAN, half a hole": 531.5, "LAK, whole hole": 531.74}, {"member": "cell 5, site 136, O 111 (InGa2)", "note": "Its form leaves a lasting rearrangement of the film.", "r²SCAN, whole hole": 531.93, "r²SCAN, half a hole": 531.85}, {"member": "cell 5, site 144, O 161 (InGa2)", "note": "Its form leaves a lasting rearrangement of the film.", "r²SCAN, whole hole": 532.17, "r²SCAN, half a hole": 532.04, "LAK, whole hole": 532.18}, {"r²SCAN, whole hole": 532.52, "r²SCAN, half a hole": 532.68, "LAK, whole hole": 532.5}, {"member": "cell 6, site 131, O 119 (Ga2Zn)", "note": "Its form leaves a lasting rearrangement of the film.", "r²SCAN, whole hole": 531.67, "r²SCAN, half a hole": 531.63, "LAK, whole hole": 531.59}, {"member": "cell 6, site 136, O 104 (InGaZn2)", "r²SCAN, whole hole": 531.88, "r²SCAN, half a hole": 531.76, "LAK, whole hole": 531.78}, {"member": "cell 6, site 145, O 137 (InGa2)", "note": "Its form leaves a lasting rearrangement of the film.", "LAK, whole hole": 532.47}, {"member": "cell 7, site 128, O 82 (Ga3)", "r²SCAN, whole hole": 532.11, "r²SCAN, half a hole": 532.13, "LAK, whole hole": 532.05}, {"member": "cell 7, site 161, O 102 (Ga3Zn)", "r²SCAN, whole hole": 533.02, "r²SCAN, half a hole": 532.91, "LAK, whole hole": 532.97}, {"r²SCAN, half a hole": 531.85, "LAK, whole hole": 531.81}, {"member": "cell 7, site 89, O 86 (Ga3Zn)", "r²SCAN, whole hole": 532.78, "r²SCAN, half a hole": 532.72, "LAK, whole hole": 532.69}, {"member": "cell 8, site 169, O 171 (In2Ga)", "r²SCAN, half a hole": 531.21, "LAK, whole hole": 531.35}, {"member": "cell 8, site 73, O 79 (In2Ga2)", "r²SCAN, whole hole": 531.64, "r²SCAN, half a hole": 531.46, "LAK, whole hole": 531.53}, {"member": "cell 8, site 82, O 135 (Ga2)", "r²SCAN, whole hole": 531.65, "r²SCAN, half a hole": 531.69, "LAK, whole hole": 531.6}, {"member": "cell 8, site 91, O 159 (Ga3)", "r²SCAN, whole hole": 532.41, "r²SCAN, half a hole": 532.38}]}, {"quantity": "the mean energy of the most changed O within 4 Å at charge 0, in eV", "methods_and_checks": ["Plane-wave PAW DFT in VASP 6.6.1, with the potentials In_d, Ga_d_GW, Zn, O and H, at 450 eV, in a periodic amorphous cell of about 72 metal atoms, made self-consistent at the one k-point (¼, ¼, ¼). Each run begins with a rough one in PBEsol, which in a charged cell gives a BRMIX warning, as it starts from neutral atoms. Every run is a single point at a structure that r²SCAN relaxed in our DFT code, in a cell that a learned potential had quenched. A defect's structure is a minimum from a search about one site. It needn't be the lowest there, nor its charge the stable one. The cell has one defect for about 100 O, and a uniform background cancels any charge. Its O are matched to the perfect film's by the least movement, which also names any vacant site, and a distance from the defect is from the nearest of that site and its H. The O K edge is the absorption of X-rays by one O's 1s electron, in the dipole approximation, as the mean of three polarisations. The cell is made self-consistent, without spin, with a whole 1s electron or half of one taken from that O and from the cell, in the meta-GGA r²SCAN or LAK. With that density held, the empty levels are found at four special k-points. A line's energy is its level, plus the cost in total energy of the whole hole in the same functional, plus one constant for each method, which puts crystalline ZnO's highest peak at 537.6 eV, the median of seven published spectra, which span 1.1 eV. Lines are Gaussians, 1 eV wide at half height, and there are no vibrations or excitations of a second electron. Everything is for 528 to 548 eV. The edge is where the cross-section first reaches 0.25 Mb, the mean energy is weighted by it, and a peak is a maximum that stands out by 3% of the highest. An initial-state shift is the depth of r²SCAN's 1s level with no hole, less the mean in the perfect cell. For that, the levels of the half of the atoms that lie furthest from the defect are aligned with the perfect cell's. The O is the hydroxyl's, or at a vacancy the one within 4 Å whose level the vacancy changes most, up or down. It's compared with the O at the same site of the perfect film. A film's spectrum would be the mean over all its O. In, Ga and Zn count as bonded to O within 2.65, 2.35 and 2.5 Å, and to H within 2.45, 2.2 and 2.25, and H to O within 1.3. At three sites in r²SCAN with a whole hole, a 3×3×3 mesh in place of the four k-points changed the cross-section by 1% on average, and moved the edge and peaks by at most 0.1 eV, though a faint peak can come or go. No larger cell was tried, and no second code has repeated a spectrum. Six measured peaks of crystalline β-Ga₂O₃, In₂O₃ and Mg(OH)₂ were compared with our nearest ones. On the scale that we had fixed beforehand, from the highest peaks of ZnO and MgO, r²SCAN's with a whole hole were 1.0 eV off on average, or 30% of the peaks' spacing, which misses our bar of 15%. That matched different peaks of MgO, so after seeing the spectra we set the scale here on ZnO alone. On it the miss is 0.5 eV (15%) with a whole hole in either functional, which is no fresh test. Half a hole does as well on the oxides, but gives no separate first peak in the hydroxide. The heights weren't checked, and we found no measured spectrum of a film like these or of a defect."], "members": [{"member": "cell 1, site 108, O 171 (Ga2)", "r²SCAN, whole hole": 538.41, "LAK, whole hole": 538.38}, {"member": "cell 1, site 158, O 141 (Ga3)", "r²SCAN, whole hole": 538.83, "r²SCAN, half a hole": 539.3}, {"member": "cell 1, site 78, O 130 (In2GaZn)", "note": "Its form leaves a lasting rearrangement of the film.", "r²SCAN, half a hole": 538.8, "LAK, whole hole": 538.53}, {"member": "cell 1, site 95, O 111 (InGaZn)", "r²SCAN, whole hole": 538.87, "LAK, whole hole": 538.84}, {"r²SCAN, whole hole": 538.73, "r²SCAN, half a hole": 538.96, "LAK, whole hole": 538.75}, {"member": "cell 2, site 131, O 171 (InGa2Zn)", "r²SCAN, half a hole": 538.73}, {"member": "cell 2, site 164, O 79 (InGa2)", "r²SCAN, whole hole": 538.53, "r²SCAN, half a hole": 538.77, "LAK, whole hole": 538.49}, {"member": "cell 2, site 75, O 148 (Ga3)", "r²SCAN, half a hole": 539.03}, {"r²SCAN, whole hole": 538.77, "r²SCAN, half a hole": 539.27, "LAK, whole hole": 538.75}, {"member": "cell 3, site 129, O 156 (InGa2)", "r²SCAN, whole hole": 538.49, "r²SCAN, half a hole": 538.71, "LAK, whole hole": 538.42}, {"member": "cell 3, site 134, O 77 (Ga3)", "note": "Its form is shallow in r²SCAN, and may ionise in a larger cell. Its form leaves a lasting rearrangement of the film.", "r²SCAN, whole hole": 539.63, "r²SCAN, half a hole": 540.02, "LAK, whole hole": 539.66}, {"member": "cell 3, site 72, O 154 (InGa2)", "r²SCAN, whole hole": 538.53, "r²SCAN, half a hole": 538.73, "LAK, whole hole": 538.5}, {"member": "cell 4, site 108, O 80 (Ga3)", "r²SCAN, whole hole": 538.39, "r²SCAN, half a hole": 538.81, "LAK, whole hole": 538.34}, {"r²SCAN, whole hole": 538.5, "r²SCAN, half a hole": 538.75, "LAK, whole hole": 538.46}, {"r²SCAN, whole hole": 538.98, "r²SCAN, half a hole": 539.19, "LAK, whole hole": 538.99}, {"member": "cell 4, site 159, O 136 (InGa2)", "r²SCAN, whole hole": 538.77, "r²SCAN, half a hole": 539.03, "LAK, whole hole": 538.77}, {"r²SCAN, whole hole": 538.75, "r²SCAN, half a hole": 538.92}, {"member": "cell 5, site 136, O 111 (InGa2)", "note": "Its form leaves a lasting rearrangement of the film.", "r²SCAN, whole hole": 539.01, "r²SCAN, half a hole": 539.27, "LAK, whole hole": 538.97}, {"member": "cell 5, site 144, O 161 (InGa2)", "note": "Its form leaves a lasting rearrangement of the film.", "r²SCAN, half a hole": 538.92, "LAK, whole hole": 538.57}, {"r²SCAN, half a hole": 539.28, "LAK, whole hole": 538.83}, {"member": "cell 6, site 131, O 119 (Ga2Zn)", "note": "Its form leaves a lasting rearrangement of the film.", "r²SCAN, whole hole": 538.42, "r²SCAN, half a hole": 538.6, "LAK, whole hole": 538.38}, {"member": "cell 6, site 136, O 104 (InGaZn2)", "r²SCAN, whole hole": 538.49, "r²SCAN, half a hole": 538.71, "LAK, whole hole": 538.45}, {"member": "cell 6, site 145, O 137 (InGa2)", "note": "Its form leaves a lasting rearrangement of the film.", "r²SCAN, whole hole": 538.41, "r²SCAN, half a hole": 538.8, "LAK, whole hole": 538.38}, {"member": "cell 7, site 128, O 82 (Ga3)", "r²SCAN, half a hole": 539.0, "LAK, whole hole": 538.64}, {"member": "cell 7, site 161, O 102 (Ga3Zn)", "r²SCAN, whole hole": 539.25, "r²SCAN, half a hole": 539.52, "LAK, whole hole": 539.24}, {"r²SCAN, half a hole": 538.81}, {"member": "cell 7, site 89, O 86 (Ga3Zn)", "r²SCAN, whole hole": 539.08, "r²SCAN, half a hole": 539.44, "LAK, whole hole": 539.06}, {"member": "cell 8, site 169, O 171 (In2Ga)", "r²SCAN, whole hole": 538.96, "r²SCAN, half a hole": 539.16, "LAK, whole hole": 538.97}, {"member": "cell 8, site 73, O 79 (In2Ga2)", "r²SCAN, whole hole": 538.69, "r²SCAN, half a hole": 538.8, "LAK, whole hole": 538.67}, {"member": "cell 8, site 82, O 135 (Ga2)", "r²SCAN, whole hole": 538.45, "r²SCAN, half a hole": 538.68, "LAK, whole hole": 538.42}, {"member": "cell 8, site 91, O 159 (Ga3)", "r²SCAN, whole hole": 538.62, "r²SCAN, half a hole": 538.96, "LAK, whole hole": 538.61}]}, {"quantity": "the change from the perfect film in the edge of the most changed O within 4 Å at charge 0, in eV", "methods_and_checks": ["Plane-wave PAW DFT in VASP 6.6.1, with the potentials In_d, Ga_d_GW, Zn, O and H, at 450 eV, in a periodic amorphous cell of about 72 metal atoms, made self-consistent at the one k-point (¼, ¼, ¼). Each run begins with a rough one in PBEsol, which in a charged cell gives a BRMIX warning, as it starts from neutral atoms. Every run is a single point at a structure that r²SCAN relaxed in our DFT code, in a cell that a learned potential had quenched. A defect's structure is a minimum from a search about one site. It needn't be the lowest there, nor its charge the stable one. The cell has one defect for about 100 O, and a uniform background cancels any charge. Its O are matched to the perfect film's by the least movement, which also names any vacant site, and a distance from the defect is from the nearest of that site and its H. The O K edge is the absorption of X-rays by one O's 1s electron, in the dipole approximation, as the mean of three polarisations. The cell is made self-consistent, without spin, with a whole 1s electron or half of one taken from that O and from the cell, in the meta-GGA r²SCAN or LAK. With that density held, the empty levels are found at four special k-points. A line's energy is its level, plus the cost in total energy of the whole hole in the same functional, plus one constant for each method, which puts crystalline ZnO's highest peak at 537.6 eV, the median of seven published spectra, which span 1.1 eV. Lines are Gaussians, 1 eV wide at half height, and there are no vibrations or excitations of a second electron. Everything is for 528 to 548 eV. The edge is where the cross-section first reaches 0.25 Mb, the mean energy is weighted by it, and a peak is a maximum that stands out by 3% of the highest. An initial-state shift is the depth of r²SCAN's 1s level with no hole, less the mean in the perfect cell. For that, the levels of the half of the atoms that lie furthest from the defect are aligned with the perfect cell's. The O is the hydroxyl's, or at a vacancy the one within 4 Å whose level the vacancy changes most, up or down. It's compared with the O at the same site of the perfect film. A film's spectrum would be the mean over all its O. In, Ga and Zn count as bonded to O within 2.65, 2.35 and 2.5 Å, and to H within 2.45, 2.2 and 2.25, and H to O within 1.3. At three sites in r²SCAN with a whole hole, a 3×3×3 mesh in place of the four k-points changed the cross-section by 1% on average, and moved the edge and peaks by at most 0.1 eV, though a faint peak can come or go. No larger cell was tried, and no second code has repeated a spectrum. Six measured peaks of crystalline β-Ga₂O₃, In₂O₃ and Mg(OH)₂ were compared with our nearest ones. On the scale that we had fixed beforehand, from the highest peaks of ZnO and MgO, r²SCAN's with a whole hole were 1.0 eV off on average, or 30% of the peaks' spacing, which misses our bar of 15%. That matched different peaks of MgO, so after seeing the spectra we set the scale here on ZnO alone. On it the miss is 0.5 eV (15%) with a whole hole in either functional, which is no fresh test. Half a hole does as well on the oxides, but gives no separate first peak in the hydroxide. The heights weren't checked, and we found no measured spectrum of a film like these or of a defect."], "members": [{"member": "cell 1, site 108, O 171 (Ga2)", "r²SCAN, whole hole": -0.77, "r²SCAN, half a hole": -0.95, "LAK, whole hole": -0.76}, {"member": "cell 1, site 158, O 141 (Ga3)", "r²SCAN, whole hole": -0.4, "r²SCAN, half a hole": -0.61}, {"member": "cell 1, site 78, O 130 (In2GaZn)", "note": "Its form leaves a lasting rearrangement of the film.", "LAK, whole hole": -0.31}, {"member": "cell 1, site 95, O 111 (InGaZn)", "r²SCAN, whole hole": -0.53, "r²SCAN, half a hole": -0.68}, {"r²SCAN, whole hole": -0.15, "LAK, whole hole": -0.17}, {"member": "cell 2, site 131, O 171 (InGa2Zn)", "r²SCAN, whole hole": -0.35, "r²SCAN, half a hole": -0.3}, {"member": "cell 2, site 164, O 79 (InGa2)", "r²SCAN, whole hole": -0.22, "r²SCAN, half a hole": -0.36, "LAK, whole hole": -0.18}, {"member": "cell 2, site 75, O 148 (Ga3)", "r²SCAN, whole hole": -0.08, "LAK, whole hole": -0.12}, {"r²SCAN, whole hole": -0.41, "r²SCAN, half a hole": -0.39, "LAK, whole hole": -0.4}, {"member": "cell 3, site 129, O 156 (InGa2)", "r²SCAN, whole hole": -0.85, "r²SCAN, half a hole": -0.83, "LAK, whole hole": -0.96}, {"member": "cell 3, site 134, O 77 (Ga3)", "note": "Its form is shallow in r²SCAN, and may ionise in a larger cell. Its form leaves a lasting rearrangement of the film."}, {"member": "cell 3, site 72, O 154 (InGa2)", "r²SCAN, half a hole": 0.08, "LAK, whole hole": 0.12}, {"member": "cell 4, site 108, O 80 (Ga3)", "r²SCAN, whole hole": 0.63, "r²SCAN, half a hole": 0.63, "LAK, whole hole": 0.6}, {"r²SCAN, whole hole": -0.42, "r²SCAN, half a hole": -0.23, "LAK, whole hole": -0.42}, {"r²SCAN, whole hole": -0.09, "r²SCAN, half a hole": -0.11, "LAK, whole hole": -0.09}, {"member": "cell 4, site 159, O 136 (InGa2)"}, {"r²SCAN, whole hole": -0.36, "r²SCAN, half a hole": -0.6}, {"member": "cell 5, site 136, O 111 (InGa2)", "note": "Its form leaves a lasting rearrangement of the film.", "r²SCAN, half a hole": -0.47, "LAK, whole hole": -0.36}, {"member": "cell 5, site 144, O 161 (InGa2)", "note": "Its form leaves a lasting rearrangement of the film.", "r²SCAN, whole hole": -0.63, "r²SCAN, half a hole": -0.64, "LAK, whole hole": -0.6}, {"r²SCAN, whole hole": -0.2, "LAK, whole hole": -0.22}, {"member": "cell 6, site 131, O 119 (Ga2Zn)", "note": "Its form leaves a lasting rearrangement of the film.", "r²SCAN, whole hole": -1.13, "r²SCAN, half a hole": -1.37, "LAK, whole hole": -1.14}, {"member": "cell 6, site 136, O 104 (InGaZn2)", "r²SCAN, whole hole": -0.41, "r²SCAN, half a hole": -0.43, "LAK, whole hole": -0.42}, {"member": "cell 6, site 145, O 137 (InGa2)", "note": "Its form leaves a lasting rearrangement of the film.", "r²SCAN, whole hole": 0.78, "r²SCAN, half a hole": 0.64, "LAK, whole hole": 0.9}, {"member": "cell 7, site 128, O 82 (Ga3)", "r²SCAN, whole hole": -0.66, "r²SCAN, half a hole": -0.71, "LAK, whole hole": -0.65}, {"member": "cell 7, site 161, O 102 (Ga3Zn)", "r²SCAN, half a hole": -0.52}, {"r²SCAN, whole hole": 0.11, "r²SCAN, half a hole": 0.02, "LAK, whole hole": 0.1}, {"member": "cell 7, site 89, O 86 (Ga3Zn)", "r²SCAN, whole hole": -0.18, "LAK, whole hole": -0.16}, {"member": "cell 8, site 169, O 171 (In2Ga)", "r²SCAN, whole hole": -0.39, "r²SCAN, half a hole": -0.43, "LAK, whole hole": -0.38}, {"member": "cell 8, site 73, O 79 (In2Ga2)", "r²SCAN, whole hole": -0.57, "r²SCAN, half a hole": -0.69, "LAK, whole hole": -0.59}, {"member": "cell 8, site 82, O 135 (Ga2)", "r²SCAN, half a hole": -0.77}, {"member": "cell 8, site 91, O 159 (Ga3)", "r²SCAN, whole hole": 0.12, "r²SCAN, half a hole": 0.03, "LAK, whole hole": 0.1}]}, {"quantity": "the change from the perfect film in the mean energy of the most changed O within 4 Å at charge 0, in eV", "methods_and_checks": ["Plane-wave PAW DFT in VASP 6.6.1, with the potentials In_d, Ga_d_GW, Zn, O and H, at 450 eV, in a periodic amorphous cell of about 72 metal atoms, made self-consistent at the one k-point (¼, ¼, ¼). Each run begins with a rough one in PBEsol, which in a charged cell gives a BRMIX warning, as it starts from neutral atoms. Every run is a single point at a structure that r²SCAN relaxed in our DFT code, in a cell that a learned potential had quenched. A defect's structure is a minimum from a search about one site. It needn't be the lowest there, nor its charge the stable one. The cell has one defect for about 100 O, and a uniform background cancels any charge. Its O are matched to the perfect film's by the least movement, which also names any vacant site, and a distance from the defect is from the nearest of that site and its H. The O K edge is the absorption of X-rays by one O's 1s electron, in the dipole approximation, as the mean of three polarisations. The cell is made self-consistent, without spin, with a whole 1s electron or half of one taken from that O and from the cell, in the meta-GGA r²SCAN or LAK. With that density held, the empty levels are found at four special k-points. A line's energy is its level, plus the cost in total energy of the whole hole in the same functional, plus one constant for each method, which puts crystalline ZnO's highest peak at 537.6 eV, the median of seven published spectra, which span 1.1 eV. Lines are Gaussians, 1 eV wide at half height, and there are no vibrations or excitations of a second electron. Everything is for 528 to 548 eV. The edge is where the cross-section first reaches 0.25 Mb, the mean energy is weighted by it, and a peak is a maximum that stands out by 3% of the highest. An initial-state shift is the depth of r²SCAN's 1s level with no hole, less the mean in the perfect cell. For that, the levels of the half of the atoms that lie furthest from the defect are aligned with the perfect cell's. The O is the hydroxyl's, or at a vacancy the one within 4 Å whose level the vacancy changes most, up or down. It's compared with the O at the same site of the perfect film. A film's spectrum would be the mean over all its O. In, Ga and Zn count as bonded to O within 2.65, 2.35 and 2.5 Å, and to H within 2.45, 2.2 and 2.25, and H to O within 1.3. At three sites in r²SCAN with a whole hole, a 3×3×3 mesh in place of the four k-points changed the cross-section by 1% on average, and moved the edge and peaks by at most 0.1 eV, though a faint peak can come or go. No larger cell was tried, and no second code has repeated a spectrum. Six measured peaks of crystalline β-Ga₂O₃, In₂O₃ and Mg(OH)₂ were compared with our nearest ones. On the scale that we had fixed beforehand, from the highest peaks of ZnO and MgO, r²SCAN's with a whole hole were 1.0 eV off on average, or 30% of the peaks' spacing, which misses our bar of 15%. That matched different peaks of MgO, so after seeing the spectra we set the scale here on ZnO alone. On it the miss is 0.5 eV (15%) with a whole hole in either functional, which is no fresh test. Half a hole does as well on the oxides, but gives no separate first peak in the hydroxide. The heights weren't checked, and we found no measured spectrum of a film like these or of a defect."], "members": [{"member": "cell 1, site 108, O 171 (Ga2)", "r²SCAN, half a hole": -0.04, "LAK, whole hole": 0.12}, {"member": "cell 1, site 158, O 141 (Ga3)", "r²SCAN, whole hole": -0.05, "r²SCAN, half a hole": -0.12, "LAK, whole hole": -0.03}, {"member": "cell 1, site 78, O 130 (In2GaZn)", "note": "Its form leaves a lasting rearrangement of the film.", "r²SCAN, whole hole": -0.2}, {"member": "cell 1, site 95, O 111 (InGaZn)", "r²SCAN, half a hole": 0.15}, {"r²SCAN, whole hole": -0.08, "LAK, whole hole": -0.1}, {"member": "cell 2, site 131, O 171 (InGa2Zn)", "r²SCAN, whole hole": 0.05, "r²SCAN, half a hole": 0.04, "LAK, whole hole": 0.05}, {"member": "cell 2, site 164, O 79 (InGa2)", "r²SCAN, half a hole": -0.41}, {"member": "cell 2, site 75, O 148 (Ga3)", "r²SCAN, whole hole": 0.1, "r²SCAN, half a hole": 0.04, "LAK, whole hole": 0.1}, {"r²SCAN, whole hole": -0.35, "r²SCAN, half a hole": -0.4}, {"member": "cell 3, site 129, O 156 (InGa2)", "r²SCAN, whole hole": 0.01, "LAK, whole hole": 0.0}, {"member": "cell 3, site 134, O 77 (Ga3)", "note": "Its form is shallow in r²SCAN, and may ionise in a larger cell. Its form leaves a lasting rearrangement of the film.", "r²SCAN, whole hole": 0.3}, {"member": "cell 3, site 72, O 154 (InGa2)", "r²SCAN, half a hole": -0.38, "LAK, whole hole": -0.3}, {"member": "cell 4, site 108, O 80 (Ga3)", "r²SCAN, whole hole": -0.08, "r²SCAN, half a hole": 0.01, "LAK, whole hole": -0.1}, {"r²SCAN, whole hole": 0.03, "r²SCAN, half a hole": 0.0, "LAK, whole hole": 0.06}, {"member": "cell 4, site 159, O 136 (InGa2)", "r²SCAN, whole hole": 0.0, "r²SCAN, half a hole": -0.12, "LAK, whole hole": -0.02}, {"r²SCAN, half a hole": 0.01}, {"member": "cell 5, site 136, O 111 (InGa2)", "note": "Its form leaves a lasting rearrangement of the film.", "r²SCAN, whole hole": 0.1, "r²SCAN, half a hole": -0.03, "LAK, whole hole": 0.09}, {"member": "cell 5, site 144, O 161 (InGa2)", "note": "Its form leaves a lasting rearrangement of the film.", "r²SCAN, half a hole": -0.23, "LAK, whole hole": -0.18}, {"r²SCAN, whole hole": 0.02, "r²SCAN, half a hole": 0.0, "LAK, whole hole": 0.01}, {"member": "cell 6, site 131, O 119 (Ga2Zn)", "note": "Its form leaves a lasting rearrangement of the film.", "r²SCAN, whole hole": -0.35, "r²SCAN, half a hole": -0.65}, {"member": "cell 6, site 136, O 104 (InGaZn2)", "r²SCAN, whole hole": 0.06, "r²SCAN, half a hole": 0.01, "LAK, whole hole": 0.05}, {"member": "cell 6, site 145, O 137 (InGa2)", "note": "Its form leaves a lasting rearrangement of the film.", "r²SCAN, whole hole": -0.64, "r²SCAN, half a hole": -0.69}, {"member": "cell 7, site 128, O 82 (Ga3)", "r²SCAN, half a hole": -0.16, "LAK, whole hole": -0.12}, {"member": "cell 7, site 161, O 102 (Ga3Zn)", "r²SCAN, whole hole": -0.22, "r²SCAN, half a hole": -0.33, "LAK, whole hole": -0.22}, {"r²SCAN, whole hole": -0.16}, {"member": "cell 7, site 89, O 86 (Ga3Zn)", "r²SCAN, whole hole": 0.1, "r²SCAN, half a hole": 0.03, "LAK, whole hole": 0.09}, {"member": "cell 8, site 169, O 171 (In2Ga)", "r²SCAN, half a hole": 0.33, "LAK, whole hole": 0.36}, {"member": "cell 8, site 73, O 79 (In2Ga2)", "r²SCAN, whole hole": -0.11, "r²SCAN, half a hole": -0.22, "LAK, whole hole": -0.11}, {"member": "cell 8, site 82, O 135 (Ga2)", "r²SCAN, whole hole": 0.04, "r²SCAN, half a hole": -0.06, "LAK, whole hole": 0.03}, {"member": "cell 8, site 91, O 159 (Ga3)", "r²SCAN, whole hole": 0.1, "r²SCAN, half a hole": 0.15}]}]}